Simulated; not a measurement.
{"material": "amorphous Al₀.₇Ca₀.₃O₁.₃₅ on 4H-SiC", "family": "amorphous insulators on GaN and silicon carbide", "design": {"channel": "4H-SiC", "host": "Al", "guest": "Ca", "share": 0.3, "nitrogen": 0}, "what": "band alignment of amorphous Al₀.₇Ca₀.₃O₁.₃₅ on 4H-SiC(0001)", "method": "The line-up is the mean of 10 stacks in r²SCAN, and the insulator's edges are the median of 6 vibrating cells in dielectric-dependent PBE0. All were quenched with the learned potential PET-MAD. The channel's edges are HSE06's, with spin–orbit coupling. The code is our DFT code, but for the channel's lattice and spin–orbit shift and the permittivity, which are VASP's. The interfaces are abrupt, with no interlayer. A stack has a gap if r²SCAN gives it over 0.3 eV at its one k-point. The others are averaged in, and the barriers are unsound if they are the majority. VASP is version 6.6.1, in our patched build r9 for the channel, and our patched build r10 for the permittivity. Stacks and cells of the glass are tested by their structures, with limits of our own, and those that fail are left out of the means. A stack fails if no chain of bonds leads through its insulator, if it holds a molecule of N₂, or if it partly crystallised. A cell of the glass fails for either of the last two reasons, and also counts as partly crystallised if neighbouring cations' bond-order vectors q₆ overlap by over 0.5 on average. One with a bond between two anions is also run in r²SCAN on 2×2×2 k-points, and fails unless it has a gap of at least 0.5 eV there. Any that fail several tests are counted under only one. The method's own check against measurements was made without these tests. PET-MAD gives forces in two ways, as the gradient of its energy and by a quicker direct prediction, which needn't agree with it. The glass alone was quenched with the gradient. The stacks, and the glasses in the method's own check against measurements, were quenched with the direct forces. On average, the middles of the stacks' films are 86% as dense as the glass. The optical permittivity is from r²SCAN in VASP.", "check_against_measurements": {"summary": "Barriers for holes were compared with 18 photoemission values from three groups, mostly of simple oxides on GaN. A change of insulator within one group's values was 0.63 eV off, against 1.03 eV for predicting no change, but among the metal oxides alone it was hardly better than predicting no change. Barriers for electrons failed the same check (1.6 eV off, no better than no change), and oxynitrides, the interface's own dipole and the other properties are unchecked.", "properties": {"barrier for holes": {"bar": "missed, with an error in a change of 0.63 eV, where 0.5 was allowed and predicting no change gives 1.03", "least_change_taken_as_resolved": "0.65 eV"}}, "failed": {"barrier for electrons": "an error in a change of 1.63 eV, against a bar of 0.50 and 1.60 for predicting no change"}}, "known_limit": "Against 12 measured cases on GaN and SiC, ten of this method's conduction edges were within about 0.8 eV, as often high as low. MgO's was about 3 eV too low, and that of an oxide of Al and Ti 1.5 eV too high. So a change in the barrier for electrons between insulators was no better than predicting none.", "caveats": ["By our own rule, a cell is partly crystallised if its cations' strongest Bragg peak is over half a perfect crystal's. Glassy ones have 0.15 to 0.4 of it, and some lie between.", "The hybrid's gaps of these glasses can miss those of real films by about 2 eV either way. Silica's is 9.9 eV against a measured 8.9 (Afanas'ev and Stesmans, 2000), and MgO's barriers on GaN are 2.3 eV for holes and 0.1 for electrons, against a measured 1.2 and 2.8 (Supardan and colleagues, 2019)."], "against_photoemission": "This very pair wasn't compared. In the check's Al₂O₃ on 4H-SiC, the insulator's conduction edge over the channel's valence edge is 0.82 eV below one group's measured value, and the barrier for holes is 0.71 eV above one group's measured value. This design may miss by another amount.", "percent_of_stacks_with_a_gap": 100.0, "channel_gap_ev": 3.137, "values": {"electron_barrier_ev": 0.952, "hole_barrier_ev": 2.685, "insulator_gap_ev": 6.775, "density_g_cm3": 2.845, "optical_permittivity": 2.716}, "standard_errors_of_sampling": {"electron_barrier_ev": 0.125, "hole_barrier_ev": 0.147, "insulator_gap_ev": 0.076, "density_g_cm3": 0.03, "optical_permittivity": 0.021}, "tests_of_the_structures": {"stacks": {"calculated": 10, "passed": 10}, "cells_of_the_glass": {"calculated": 6, "passed": 6}}, "definitions": "The barrier for holes is the channel's valence edge less the insulator's, and that for electrons is the insulator's conduction edge less the channel's. By our own rule, the glass's valence edge passes over one filled level for every 20 anions, which in oxides usually puts it 0.2 to 0.7 eV under the highest, and with nitrogen can put it further. Its conduction edge passes over up to as many empty levels that are spread over fewer than ten atoms.", "run_times": ["r²SCAN and HSE06 on the channel's crystal in our DFT code (8 atoms): 8 s on 16 vCPUs (Intel Xeon).", "melt and quench of the insulator on the channel with PET-MAD, 10 runs (293 atoms): 1,197 to 1,893 s each on 16 vCPUs (AMD EPYC).", "r²SCAN relaxation of the stack in our DFT code, 10 runs (389 atoms): 230 to 676 s each on 16 vCPUs (Intel Xeon).", "melt, quench and vibrations of the glass with PET-MAD, on its energy's gradient, 6 runs (120 atoms): 6,533 to 6,883 s each on 4 vCPUs (AMD EPYC).", "r²SCAN relaxation of the glass in our DFT code, 6 runs (120 atoms): 130 to 275 s each on 16 vCPUs (AMD EPYC, Intel Xeon).", "levels of the glass in our DFT code, once with HSE06 and twice with dielectric-dependent PBE0, 6 runs (120 atoms): 269 to 427 s each on 16 vCPUs (AMD EPYC, Intel Xeon)."]}